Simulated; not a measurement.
{"formula": "TeSe2", "space_group": "C2", "property": "relaxed structure and formation energy", "method": {"name": "r²SCAN+rVV10", "program": "dft", "known_error": "On crystals of molecules or chains in our tests, it missed measured formation enthalpies by 0.07 eV per atom and volumes by 3% on average. Its competing phases and elements may have used any of our builds. Put on one zero, their energies agreed within 0.13 meV per atom in nine of ten, but about one magnetic run in fifty ended in another state."}, "notes": ["The values with spin–orbit coupling rest on a further run, with no atom moved. All the others leave it out.", "The hull is built from a list of measured and predicted phases of these elements, in the same method. Most of those were relaxed by a learned potential and then loosely by DFT, which in a few left the potential's cell as it was.", "The formation energy is relative to trigonal Te and trigonal Se.", "Without spin–orbit coupling, a narrow gap in r²SCAN+rVV10 of a compound of Sb, Te, Hg or Tl can be too wide as well as too narrow."], "structure": {"cell": {"a": 7.596, "b": 4.258, "c": 5.346, "beta": 91.08}, "sites": [["Te", "2a", 0, 0, 0], ["Se", "4c", 0.1157, 0.6172, 0.6599]], "relaxed_in": "r²SCAN+rVV10", "before_relaxation": {"source": "a calculated one from the Alexandria database", "space_group": "P1", "cell": {"a": 4.138, "b": 5.258, "c": 5.968, "alpha": 112.33, "beta": 108.46, "gamma": 91.49}, "sites": [["Te", "1a", 0, 0, 0], ["Se", "1a", 0.1626, 0.8273, 0.3632], ["Se", "1a", 0.7065, 0.4216, 0.1867]]}}, "values": {"formation_energy_eV_per_atom": -0.015, "energy_above_hull_meV_per_atom": 0, "cohesive_energy_eV_per_atom": 2.65, "band_gap_eV": 0.76, "gap_is_direct": false, "least_direct_gap_eV": 0.83, "density_g_per_cm3": 5.49, "volume_Å3_per_atom": 28.81, "magnetic_order": "none", "formation_energy_with_spin_orbit_eV_per_atom": -0.014, "band_gap_with_spin_orbit_eV": 0.66, "least_direct_gap_with_spin_orbit_eV": 0.71, "dimensions_of_bonding": 1, "is_polar": true, "nearest_neighbours_Å": {"Se–Se": 2.43, "Te–Se": 2.61}, "neighbours": {"Te": "2 Se at 2.61 Å (103° apart)", "Se": "1 Se at 2.43 Å and 1 Te at 2.61 Å (Se–Se–Te 104°)"}, "lowest_mixture_of_other_formulas": [{"formula": "TeSe", "space_group": "P1", "share_of_atoms": 0.667, "formation_energy_eV_per_atom": -0.015, "structure_is_from": "the Materials Project"}, {"formula": "Se", "share_of_atoms": 0.333}], "energy_above_that_mixture_meV_per_atom": -5}, "notes_on_the_results": {"notes": ["DFT reaches this structure both by itself and after a learned potential has taken the relaxation's first steps. No distortion of lower symmetry was looked for, except any that an order of spins or orbitals brings, so the crystal may be unstable against one.", "The crystal's relaxation began in space group P1 with 3 atoms in the primitive cell, and ended within 0.03 Å of the higher symmetry of space group C2.", "The strongest bonds, judged by their lengths, form chains, and the shortest contact between those is Te–Se at 3.32 Å.", "Another structure of this formula, one from Alexandria in space group P-3m1, whose strongest bonds, judged by their lengths, form layers, lies 13 meV per atom above the crystal.", "No moments survive from a start with parallel spins.", "The band gap is indirect, from a point near k = (0.83, 0.36, 0.45) to a point near k = (0.99, 0.33, −0.5). At their nearest, the two edges' k-points lie 0.15 Å⁻¹ apart. The least direct gap lies at a point near k = (1, 0.31, −0.5). Here k is in the reciprocal axes of the conventional cell."]}, "run_times": {"relaxation_and_ground_state": ["The learned potential PET-MAD, first guess at the structure, which DFT may not use (3 atoms): 14 s on 4 vCPUs (AMD EPYC).", "r²SCAN+rVV10 single point, 3 runs (3 atoms): from 7 s (144 k-points) to 16 s (96 k-points, spin-polarised) on 4 vCPUs (AMD EPYC), summing to 37 s.", "r²SCAN+rVV10 relaxation, 3 runs (3 atoms): from 11 s (245 k-points, 7 steps) to 16 s (504 k-points, 6 steps) on 16 vCPUs (AMD EPYC), summing to 40 s.", "r²SCAN+rVV10 relaxation, 2 runs (3 atoms): 19 s (80 k-points, 7 steps) and 28 s (64 k-points, 16 steps) on 4 vCPUs (AMD EPYC).", "r²SCAN+rVV10 single point with band energies (3 atoms, 252 k-points, bands at 696 k-points): 7 s on 16 vCPUs (AMD EPYC).", "r²SCAN+rVV10 single point with band energies, 3 runs (3 atoms, 252 k-points): from 11 s (bands at 30 k-points) to 14 s (bands at 75 k-points) on 4 vCPUs (AMD EPYC), summing to 38 s.", "r²SCAN+rVV10+SOC single point with band energies (3 atoms, 144 k-points, bands at 16 k-points): 8 s on 16 vCPUs (AMD EPYC).", "r²SCAN+rVV10+SOC single point with band energies (3 atoms, 144 k-points, with a search for the band edges over many further k-points): 2.0 min on 4 vCPUs (Intel Xeon).", "Together these used 32 vCPU-minutes."]}}